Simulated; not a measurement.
{"subject": "Segregation of Nb to the coincidence interface of Mo(110) with O-terminated α-quartz SiO2(0001)", "series": ["Guests at the coincidence interface of Mo(110) with O-terminated α-quartz SiO2(0001), in which the guest changes", "Nb at the interfaces of Mo (bcc), in which the other material or the faces that meet changes"], "method": "Plane-wave PAW r²SCAN, at a cutoff of 540 eV, with no spin–orbit coupling, zero-point energy or entropy. The periodic cell has 203 sites and one guest for every 1.19 nm² of the interface, 9.5 Å from its images. Its size is fixed, and its second interface, whose atoms are held, is 12.6 Å away across the Mo. The learned potential PET-MAD proposed forms at the interface from 48 starts. r²SCAN relaxed 7 of those forms, mostly the likeliest to be lowest. The perfect crystal, in a cell of 128 sites, was searched likewise. The starts had the guest both on sites and in holes, and an atom that it replaces goes to the perfect crystal. A guest beside a vacancy wasn't tried, and a large one may lie lower there. Nor was it tried on the sites of the SiO2 or inside that, where it may lie lower. Relaxations ran to 0.015 eV/Å, looser than the program's default, on 3 k-points with a Gaussian smearing of 0.25 eV. Each energy is a single point on 20 k-points, at a smearing of 0.15 eV, with a search for lower electronic states, extrapolated to no smearing. In those the program solves a few k-points and interpolates to the rest, which isn't its default, and the search's trials take a coarser mesh. The other cells' meshes are about as dense. The other methods are such single points on r²SCAN's lowest structures, scaled to their own volume of Mo: PBEsol (510 eV, lengths × 0.9932) and RPBE (510 eV, lengths × 1.008). Neighbours are an element's atoms up to 1.25 times as far as its nearest. A segregation energy is a form's energy less that of the guest's lowest form in the perfect crystal, so a negative one means that the interface binds it. Whether the guest would dissolve or precipitate isn't tested.", "known_errors": "In our tests on 6 cases at interfaces, twice the area moved the lowest segregation energy by 0.04 eV on average (8% of the mean size, and at most 0.11 eV), and the change in the work of separation by 0.07 eV on average (8% of the mean size, and at most 0.18 eV). Harder searches on other potentials found a form over 0.05 eV lower, in the bulk or at the interface, in none of 20 random cases, and on the faces in 4 of 20. None of those tests had a compound wire or SiO2. ", "lab_check": "Too few measurements could be compared to pass or fail our segregation energies at interfaces. Against the only one, a loosely measured enthalpy at Al's interface with Al₂O₃, r²SCAN bound the guest too weakly, by 57% of the measured size.", "clean_interface": {"method": "r²SCAN", "surface_cells_of_wire_and_partner": [17, 6], "angle_between_their_shortest_lattice_vectors_deg": 4.7, "wire_strain_percent": 0, "partner_principal_strains_percent": [-0.9, -4.3], "wire_thickness_A": 12.6, "partner_thickness_A": 11.2, "wire_atoms_in_a_full_layer": 17, "wire_atoms_added_at_the_interface": -1, "wires_outer_layers": [{"atoms": 16, "spacing_from_the_partners_first_layer_A": 1.59}], "pairs_across_the_interface": {"Mo-O": {"shortest_A": 2.06, "within_2.64_A": {"pairs_per_nm2": 23.5, "mean_A": 2.2}}, "Mo-Si": {"shortest_A": 2.78, "within_3.18_A": {"pairs_per_nm2": 8.4, "mean_A": 3.01}}}, "parted_face": "The faces keep the interface's own arrangement or number of atoms, so they aren't both perfect.", "work_of_adhesion_against_a_perfect_face_J_m2": 6.02, "work_of_parting_one_layer_within_the_wire_J_m2": 5.9, "bonds_that_the_partners_bare_face_formed_A": {"O-O": [1.44, 1.45, 1.61, 1.62]}, "partner": "Every layer of it has distorted, by 0.21 to 0.85 Å.", "found_by": "learned potentials' searches over translations and the number of the wire's atoms, with the lowest forms relaxed in r²SCAN. The orientation and termination were chosen, and the interface was kept sharp."}, "in_the_perfect_crystal": [{"form": "in place of Mo", "r²SCAN": {"site_without_the_guest": {"neighbours": "14 Mo at a mean 2.91 Å", "Voronoi_volume_A3": 15.6}, "guest_to_neighbours_A": {"Mo": [2.75, 2.75, 2.75, 2.75, 2.75, 2.75, 2.75, 2.75, 3.16, 3.16, 3.16, 3.16, 3.16, 3.16]}, "guest_Voronoi_volume_A3": 15.9, "largest_move_of_the_host_A": 0.02, "guest_Bader_charge_e": 0.69}}], "at_the_interface": [{"form": "in place of Mo, 0.7 Å from the plane", "such_places_per_nm2": 0.84, "r²SCAN": {"site_without_the_guest": {"neighbours": "3 O at a mean 2.34 Å, 7 Mo at a mean 2.79 Å and 1 Si at a mean 2.95 Å", "Voronoi_volume_A3": 14.3}, "guest_to_neighbours_A": {"O": [2.23, 2.25, 2.35], "Mo": [2.7, 2.73, 2.74, 2.76, 2.91, 2.93, 3.24, 3.29, 3.31], "Si": [2.9]}, "guest_Voronoi_volume_A3": 14.6, "largest_move_of_the_host_A": 0.11, "guest_Bader_charge_e": 1.15, "segregation_energy_eV": -0.71}}, {"form": "in place of Mo, 0.7 Å from the plane (the tightest site)", "such_places_per_nm2": 0.84, "r²SCAN": {"site_without_the_guest": {"neighbours": "3 O at a mean 2.34 Å, 7 Mo at a mean 2.78 Å and 1 Si at a mean 2.90 Å", "Voronoi_volume_A3": 14.2}, "guest_to_neighbours_A": {"O": [2.24, 2.26, 2.35], "Mo": [2.68, 2.72, 2.72, 2.75, 2.91, 2.92, 3.2, 3.27], "Si": [2.86]}, "guest_Voronoi_volume_A3": 14.5, "largest_move_of_the_host_A": 0.11, "guest_Bader_charge_e": 1.12, "segregation_energy_eV": -0.65}}, {"form": "in place of Mo, 0.6 Å from the plane", "such_places_per_nm2": 0.84, "r²SCAN": {"site_without_the_guest": {"neighbours": "2 O at a mean 2.26 Å and 6 Mo at a mean 2.76 Å", "Voronoi_volume_A3": 15.3}, "guest_to_neighbours_A": {"O": [2.15, 2.21], "Mo": [2.7, 2.79, 2.81, 2.83, 2.86, 2.89, 3.25, 3.26, 3.27, 3.28]}, "guest_Voronoi_volume_A3": 15.7, "largest_move_of_the_host_A": 0.13, "guest_Bader_charge_e": 1.07, "segregation_energy_eV": -0.64}}, {"form": "in place of Mo, 0.6 Å from the plane", "such_places_per_nm2": 0.84, "r²SCAN": {"site_without_the_guest": {"neighbours": "2 O at a mean 2.24 Å and 6 Mo at a mean 2.77 Å", "Voronoi_volume_A3": 15.3}, "guest_to_neighbours_A": {"O": [2.16, 2.19], "Mo": [2.78, 2.79, 2.79, 2.84, 2.86, 2.89, 3.21, 3.24, 3.25, 3.33]}, "guest_Voronoi_volume_A3": 15.8, "largest_move_of_the_host_A": 0.54, "guest_Bader_charge_e": 1.08, "segregation_energy_eV": -0.62}}, {"form": "in place of Mo, 0.7 Å from the plane", "such_places_per_nm2": 0.84, "r²SCAN": {"site_without_the_guest": {"neighbours": "2 O at a mean 2.13 Å and 6 Mo at a mean 2.77 Å", "Voronoi_volume_A3": 15.2}, "guest_to_neighbours_A": {"O": [2.07, 2.16], "Mo": [2.61, 2.77, 2.8, 2.8, 2.84, 3.1, 3.17, 3.2, 3.24]}, "guest_Voronoi_volume_A3": 15.9, "largest_move_of_the_host_A": 0.06, "guest_Bader_charge_e": 1.15, "segregation_energy_eV": -0.57}}, {"form": "in place of Mo, 0.7 Å from the plane", "such_places_per_nm2": 0.84, "r²SCAN": {"site_without_the_guest": {"neighbours": "2 O at a mean 2.12 Å and 6 Mo at a mean 2.77 Å", "Voronoi_volume_A3": 15.2}, "guest_to_neighbours_A": {"O": [2.07, 2.14], "Mo": [2.63, 2.75, 2.8, 2.8, 2.86, 3.08, 3.19, 3.19, 3.2]}, "guest_Voronoi_volume_A3": 15.9, "largest_move_of_the_host_A": 0.07, "guest_Bader_charge_e": 1.16, "segregation_energy_eV": -0.56}}, {"form": "in place of Mo, 2.9 Å from the plane (the roomiest site)", "such_places_per_nm2": 0.84, "r²SCAN": {"site_without_the_guest": {"neighbours": "13 Mo at a mean 2.93 Å", "Voronoi_volume_A3": 17.5}, "guest_to_neighbours_A": {"Mo": [2.68, 2.74, 2.74, 2.74, 2.76, 2.81, 2.88, 3.06, 3.1, 3.2, 3.21, 3.24, 3.25]}, "guest_Voronoi_volume_A3": 18.1, "largest_move_of_the_host_A": 0.06, "guest_Bader_charge_e": 0.75, "segregation_energy_eV": -0.06}}], "lowest_form": {"segregation_energy_eV": {"r²SCAN": -0.71, "PBEsol": -0.69, "RPBE": -0.62}, "agreement": "The methods agree on the sign. In r²SCAN, PBEsol and RPBE the interface binds the guest. They span 0.09 eV, or 13% of the largest."}, "cohesion": {"method": "The cell is parted between its two materials by 13 Å of vacuum, with a dipole correction, and relaxed. The change in the work of separation is the guest's energy on the faces less that in its lowest form at the interface (Rice and Wang's measure), so a positive one strengthens it and a negative one embrittles it. This is ideal brittle parting, with no plasticity, and it matters only as far as the guest gathers there. r²SCAN relaxed 10 of the potential's forms on the faces. Some places that would also draw an added Mo atom out of the perfect crystal aren't counted for an added guest. The two materials stay joined at the cell's second interface.", "lab_check": "This sort missed its lab check, of the sign of a guest's effect on adhesion. With the guest in the lowest form that counted on either face, r²SCAN (in some cases r²SCAN+rVV10) had the right sign in 12 of 13 cases where it lowers a measured adhesion, and in 6 of 11 where it raises one (3 of 11 before we found values on oxides' faces unsound, and stopped counting them). With the guest kept on the wire's face those were 9 of 13 and 9 of 11. Most of the measurements are loose, and a bare face can be far more reactive than a real one.", "doubts": ["The bare oxygen-rich face is far more reactive than a real one, and the lowest way of pairing its oxygens wasn't searched for.", "Some of these results are doubtful; see the notes after them."], "with_the_guest_on_the_face_of_the_wire": {"form": "in place of Mo, in the outermost plane of the face of Mo", "r²SCAN": {"site_without_the_guest": {"neighbours": "8 Mo at a mean 2.83 Å"}, "guest_to_neighbours_A": {"Mo": [2.7, 2.71, 2.74, 2.77, 2.78, 3.11, 3.13, 3.17, 3.25]}, "largest_move_of_the_host_A": 0.05, "guest_Bader_charge_e": 0.48, "change_in_work_function_eV": -0.01, "segregation_energy_eV": -0.19}, "change_in_work_of_separation_eV_per_guest": {"r²SCAN": 0.52, "PBEsol": 0.49, "RPBE": 0.48}, "at_this_coverage": {"r²SCAN": {"J_m2": 0.07, "percent_of_the_clean_work": 1.2}}, "agreement": "The methods agree on the sign. In r²SCAN, PBEsol and RPBE it raises the work of this parting, which may not be the easiest. They span 0.04 eV, or 8% of the largest."}, "with_the_guest_on_the_face_of_the_other_material": "No value is given. That parting may be the easier one.", "notes_on_the_results": {"doubts": ["In r²SCAN, PBEsol and RPBE, on the faces, the cell without the guest is magnetic, and the guest can change its moments.", "The clean Mo parts more easily within itself, so this isn't where the joint would break, and its own atoms may also gain by staying on the other face.", "So its faces are metastable, and the value of a guest that disturbs them is unsure by up to about 4.3 eV."]}}, "structure": {"about": "The lowest form at the interface, relaxed in r²SCAN, in Å, from the guest outwards. The interface is normal to z.", "cell": [[-5.457, 7.718, 0.0], [-11.824, -5.145, 0.0], [0.071, -0.825, 23.797]], "atoms": "Nb 0.00 0.00 0.00; O -1.65 -0.08 1.50; O 0.64 -1.40 1.65; O 1.80 0.81 1.28; Mo -0.82 2.55 -0.37; Mo 1.19 -2.46 -0.07; Mo -2.73 0.11 -0.27; Mo -0.81 -1.25 -2.32; Si 1.49 -0.28 2.48; Mo 2.89 0.01 -0.35; Mo 1.03 1.34 -2.40; Mo -1.69 1.32 -2.42; Mo 1.89 -1.22 -2.40; Mo 1.90 2.70 -0.07; O -1.98 2.69 1.42; O 0.58 0.41 3.61; Si -2.82 -0.76 2.40; O -3.97 -0.94 1.21; O 0.55 -4.11 1.20; O 2.81 -0.87 3.20; Mo -3.49 2.59 -0.16; O -2.32 -2.15 3.01; O 0.01 2.95 3.22; Mo 3.65 -2.41 -0.23; Mo -3.53 -1.25 -2.36; Mo 0.13 -3.79 -2.38; Mo 0.13 3.89 -2.38; Si -1.20 3.70 2.42; Mo 0.11 0.04 -4.61; Mo 3.74 1.35 -2.42; Si 0.24 1.81 4.34; O 3.53 2.91 1.36; O -3.38 0.01 3.70; Mo 0.98 5.00 -0.06; Mo -2.60 -3.81 -2.30; Mo -0.74 -5.11 -0.29; Mo -4.44 1.34 -2.42; Mo -2.63 3.89 -2.38; Mo -4.62 -2.60 -0.10; Si -0.42 -4.69 2.45; Mo -2.61 0.03 -4.63; Mo 1.03 -2.53 -4.62; Mo 4.76 2.46 -0.28; Mo 2.82 3.91 -2.37; Mo -0.80 2.61 -4.63; Mo -5.38 0.06 -0.18; Mo 4.68 -1.27 -2.42; Mo 2.85 0.03 -4.65; Si -1.75 -2.77 4.37; O -1.71 -5.00 1.52; O -0.74 -3.90 3.82; Mo -1.70 -2.52 -4.60; O -1.09 1.58 5.19; Mo 5.54 0.03 -0.37; Si 2.98 -2.06 4.30; O -0.92 -1.73 5.30; Mo 1.93 2.62 -4.63; O -4.05 -3.77 1.52; O 4.86 -2.82 1.47; O 1.64 -2.16 5.17; O 3.21 -3.44 3.51; O 1.43 2.21 5.35; Mo -3.34 -5.05 -0.14; O -5.01 1.79 2.98; Si -4.44 1.06 4.30; Si 4.28 3.99 2.34; O 3.87 1.74 4.67; Mo -3.53 2.62 -4.63; Si 0.42 -1.89 6.18; Mo 3.75 -2.53 -4.65; Mo 3.73 5.34 -0.36; O 3.24 4.62 3.39; O 5.82 0.67 3.30; O 6.62 -0.84 1.19; O -3.65 1.99 5.37; Mo -6.25 -1.23 -2.37; Mo -4.43 -2.53 -4.61; Si 2.90 1.92 5.94; Si -2.28 1.85 6.23; O -2.95 -3.32 5.30; Mo -0.80 -5.08 -4.63; O 4.21 -1.76 5.28; Mo -0.79 -1.26 -6.83; O -6.88 -0.03 1.37; Mo 1.03 5.18 -4.63; Mo -5.33 0.04 -4.61; Si 5.37 1.96 4.14; Mo 1.01 1.34 -6.87; Mo 4.66 2.62 -4.63; Mo 6.53 1.30 -2.41; O 0.65 -0.54 7.04; Mo -1.69 1.33 -6.85; Mo 1.92 -1.23 -6.85; Mo 5.57 0.05 -4.64; O -6.37 -1.91 3.15; Si 7.06 0.20 2.38; O 2.97 0.57 6.84; O -3.71 -5.67 3.36; O -5.69 0.39 5.08; Mo -7.16 1.33 -2.43; O -2.34 0.64 7.29; Mo -3.51 -5.10 -4.61; Si 2.71 5.86 4.26; Mo -3.51 -1.23 -6.83; Mo 0.12 -3.82 -6.84; Mo 7.38 -1.25 -2.40; O 0.33 -3.10 7.22; Mo 3.75 5.19 -4.62; Mo 0.13 3.89 -6.87; Mo 3.75 1.33 -6.86; O -3.97 -1.29 6.77; O -2.02 3.23 7.04; Si -4.17 -2.80 6.24; Si 1.98 -0.15 7.90; O -5.52 -2.87 5.40; O 3.32 3.18 6.86; Mo -2.61 -3.81 -6.85; Mo -4.43 1.34 -6.85; Mo -2.60 3.90 -6.86; O 0.24 4.52 6.99; Mo 2.84 3.90 -6.87; Mo 4.68 -1.25 -6.86; Si 5.65 -1.97 5.93; O 6.69 -2.28 4.75; Si -3.16 -0.57 7.97; O -0.78 -5.37 6.74; Si -0.76 3.69 7.95; O -0.11 2.38 8.61; O 6.06 -0.59 6.66; O 2.55 -1.49 8.56; Mo 0.09 0.06 -9.07; Si -0.19 -4.44 7.91; O -2.22 -1.67 8.65; Si -6.73 0.93 6.20; O 1.77 0.85 9.13; Mo -6.25 -1.25 -6.85; Mo -2.57 0.03 -9.08; O -4.33 -3.73 7.54; Mo 1.03 -2.55 -9.08; Mo 2.87 0.01 -9.06; Mo 6.48 1.33 -6.84; Mo -1.71 -2.52 -9.05; Mo -0.83 2.64 -9.17; Mo 1.96 2.61 -9.15; Si 4.08 3.92 8.07; O -8.19 1.04 5.53; O -1.38 -4.13 8.95; Mo -7.15 1.32 -6.83; O -4.11 0.05 9.12; Si 0.66 1.73 9.87; Mo -3.49 2.61 -9.11; Mo 3.74 -2.49 -9.06; O -6.83 -0.05 7.47; O -4.43 2.60 8.73; Mo 7.39 -1.24 -6.85; Si -1.77 -2.77 9.74; Si 6.67 0.10 7.97; Mo -4.41 -2.53 -9.08; Mo -5.32 0.05 -9.05; Mo 1.04 5.18 -9.10; O 5.46 0.43 8.99; Mo 4.64 2.64 -9.10; Si 3.23 -2.17 9.86; O 3.01 4.46 9.16; O 5.11 2.96 8.85; O 4.35 -3.11 9.21; Mo 5.55 0.06 -9.10; O -0.53 -2.16 10.55; Si -4.12 1.49 9.87; O -0.17 0.74 10.87; Mo -3.50 -5.10 -9.03; Mo 3.74 5.20 -9.10; O -2.73 1.77 10.69; Si 5.12 1.74 9.88; Mo 1.00 1.17 -11.20; O 1.30 2.82 10.91; Mo -6.28 2.63 -9.10; Mo 1.83 -1.27 -11.16; Mo -0.74 -1.30 -11.29; O 2.30 -3.09 10.82; O 3.74 1.68 10.74; O 3.92 -1.10 10.88; O -2.92 -3.19 10.83; Mo -1.75 1.44 -11.44; O 7.75 -0.84 8.68; Mo -3.47 -1.22 -11.22; Mo 0.00 -3.86 -11.17; Mo 0.03 4.07 -11.21; Mo 3.58 1.24 -11.41; Mo -4.41 1.26 -11.13; Mo -2.68 -3.79 -11.38; O -5.28 1.50 11.04; Mo 4.83 -1.22 -11.31; Mo 2.83 3.75 -11.45; Mo -2.55 3.94 -11.47; O -5.57 -3.22 11.03; O 6.58 -2.11 10.74; Si 7.91 -1.91 9.85; Mo -6.26 -1.16 -11.16; Mo 6.51 1.41 -11.14; O -2.85 -6.48 11.01; Mo -7.13 1.25 -11.27; Mo 7.45 -1.13 -11.21"}, "run_times": ["relaxations with the learned potential PET-MAD, which propose the guest's sites, 3 runs (128 to 203 atoms): 198 to 559 s each on 16 vCPUs (AMD EPYC, Intel Xeon).", "r²SCAN relaxation, 4 runs (128 to 129 atoms): 162 to 1,315 s each on 8 vCPUs (AMD EPYC, Intel Xeon).", "r²SCAN single point, with a search for lower electronic states, in the DFT code, 9 runs (128 to 204 atoms): 36 to 201 s each on one H200.", "PBEsol stresses of the perfect crystal, for its lattice, in the DFT code (1 atoms): 5 s on 16 vCPUs (AMD EPYC).", "PBEsol single point, with a search for lower electronic states, in the DFT code (128 atoms): 420 s on 16 vCPUs (AMD EPYC).", "PBEsol single point, with a search for lower electronic states, in the DFT code, 6 runs (128 to 204 atoms): 31 to 122 s each on one H200.", "RPBE stresses of the perfect crystal, for its lattice, in the DFT code (1 atoms): 4 s on 16 vCPUs (AMD EPYC).", "RPBE single point, with a search for lower electronic states, in the DFT code (128 atoms): 351 s on 16 vCPUs (AMD EPYC).", "RPBE single point, with a search for lower electronic states, in the DFT code, 8 runs (128 to 204 atoms): 26 to 143 s each on one H200.", "r²SCAN relaxation, 20 runs (203 to 204 atoms): 14 to 116 s each on one H200.", "r²SCAN relaxation, 2 runs (203 atoms): 414 to 434 s each on 16 vCPUs (AMD EPYC).", "r²SCAN single point, with a search for lower electronic states, in the DFT code (203 atoms): 56 s on one H100.", "r²SCAN single point, with a search for lower electronic states, in the DFT code, 5 runs (203 atoms): 1,430 to 1,659 s each on 16 vCPUs (AMD EPYC, Intel Xeon).", "PBEsol single point, with a search for lower electronic states, in the DFT code, 2 runs (203 atoms): 31 to 116 s each on one H100.", "r²SCAN relaxation, in which at least one calculation stopped for want of memory: 1,169 s on 16 vCPUs (AMD EPYC)."]}